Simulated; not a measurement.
{"formula": "RhPtAgSn", "space_group": "F-43m", "property": "orbital make-up of the electronic states", "method": {"name": "r²SCAN, with Löwdin's projections of the states", "program": "our DFT code", "known_error": "In our tests on 61 crystals, our DFT code and VASP agreed within 0.05 eV on a centre and 1 point on a share nine times in ten, but another choice of orbitals often changes a share by 10 to 60% of itself, and typically moves a centre by 0.1 eV, or by 0.3 for an early metal's d and 0.7 for a metal's p."}, "notes": ["Our DFT code projects the states on free atoms' orbitals, made orthogonal by Löwdin's method, and our own script averages over energy, so counts and shares are approximate.", "A shell's centre is the mean energy of the middle 80% of its filled states, over all its element's atoms, and its marks are the means around their 10% and 90% points. Its count includes its share of the bonds, so a formally empty shell has one too.", "Energies are from the Fermi level, and states are counted down to −12 eV, or −17 for Sn 5s and Sn 5p. A shell may have gaps between its marks, so its centre is a mean and needn't be a level. Weight in a distant band can pull a mark far out, and the centre too.", "Densities of states are of both spins, and are converged to about 5%, except beside narrow peaks and in dips. Those at the Fermi level are averaged over about 0.1 eV, so beside a steep edge they take in its tail.", "The rest of the states lies in shells that aren't named, such as most elements' outer s, or in no orbital, as between the atoms. Most metals' empty p shells aren't projected on, so their neighbours' counts and shares take in part of that weight.", "These states are calculated without spin–orbit coupling, which would split Pt 5d and Sn 5p."], "values": {"filled_shells": {"Rh 4d": {"electrons_per_atom": 8.6, "centre_eV": -2.19, "lower_mark_eV": -4.9, "upper_mark_eV": -0.9}, "Pt 5d": {"electrons_per_atom": 9.2, "centre_eV": -3.51, "lower_mark_eV": -5.8, "upper_mark_eV": -1.6}, "Ag 4d": {"electrons_per_atom": 9.8, "centre_eV": -4.93, "lower_mark_eV": -6.1, "upper_mark_eV": -2.6}, "Sn 5s": {"electrons_per_atom": 1.4, "centre_eV": -8.67, "lower_mark_eV": -10.1, "upper_mark_eV": -3.6}, "Sn 5p": {"electrons_per_atom": 2.7, "centre_eV": -4.51, "lower_mark_eV": -6.8, "upper_mark_eV": -1.5}}, "states_at_the_fermi_level_per_eV_per_atom": 0.64, "mean_states_per_eV_per_atom_in_ranges_from_the_fermi_level": {"−1.5 to 0 eV": 0.77, "−0.3 to 0 eV": 0.52, "0 to 0.3 eV": 0.53, "0 to 1.5 eV": 0.41}, "shares_at_the_fermi_level_percent": {"Rh 4d": 47, "Pt 5d": 19, "Sn 5p": 17, "Ag 4d": 2, "Sn 5s": 2, "the rest": 13}, "states_at_the_fermi_level_per_eV_per_atom_of_its_element": {"Rh 4d": 1.21, "Pt 5d": 0.48, "Ag 4d": 0.058, "Sn 5s": 0.049, "Sn 5p": 0.44}}, "structure": {"cell": {"a": 6.4}, "sites": [["Rh", "4a", 0, 0, 0], ["Pt", "4b", 0.5, 0.5, 0.5], ["Ag", "4c", 0.25, 0.25, 0.25], ["Sn", "4d", 0.75, 0.75, 0.75]], "relaxed_in": "r²SCAN", "starting_structure": "a calculated one from the Alexandria database"}, "ground_state": {"method": "r²SCAN", "program": "our DFT code", "energy_above_hull_meV_per_atom": 83, "magnetic_order": "none"}, "notes_on_the_results": {"notes": ["Within 1.5 eV of the Fermi level the density of states, per eV and atom and averaged over about 0.1 eV, is highest (1.71) at −1.45 eV. It stays above half of that from −1.78 to −0.98 eV, which reaches beyond those 1.5 eV. Within 1.5 eV of the Fermi level it is lowest (0.19) at −0.45 eV."]}, "run_times": {"this_property": ["Our DFT code, r²SCAN single point with density of states (4 atoms, 10×10×10 k-mesh, 18×18×18 k-mesh for the density of states): 28 s on 4 vCPUs (Intel Xeon)."]}}